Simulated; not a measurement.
{"formula": "CsKTe5", "space_group": "Cm", "property": "orbital make-up of the electronic states", "method": {"name": "r²SCAN+rVV10, with Löwdin's projections of the states", "program": "our DFT code", "known_error": "In our tests on 61 crystals, our DFT code and VASP agreed within 0.05 eV on a centre and 1 point on a share nine times in ten, but another choice of orbitals often changes a share by 10 to 60% of itself, and typically moves a centre by 0.1 eV, or by 0.3 for an early metal's d and 0.7 for a metal's p."}, "notes": ["Our DFT code projects the states on free atoms' orbitals, made orthogonal by Löwdin's method, and our own script averages over energy, so counts and shares are approximate.", "A shell's centre is the mean energy of the middle 80% of its filled states, over all its element's atoms, and its marks are the means around their 10% and 90% points. Its count includes its share of the bonds, so a formally empty shell has one too.", "Energies are from the valence-band top, and states are counted down to −17 eV. A shell may have gaps between its marks, so its centre is a mean and needn't be a level. Weight in a distant band can pull a mark far out, and the centre too.", "The shares of the highest filled and the lowest empty state are means over any states that are degenerate with them. Those within 0.3 eV can differ, since a flatter band nearby can outweigh that state.", "The rest of the states lies in shells that aren't named, such as most elements' outer s, or in no orbital, as between the atoms. Most metals' empty p shells aren't projected on, so their neighbours' counts and shares take in part of that weight.", "The empty d shell of Cs isn't projected on, so the other atoms' shares take in part of that weight.", "These states are calculated without spin–orbit coupling, which would split Cs 5p and Te 5p.", "The remaining notes are on the crystal's structure and ground state.", "Without spin–orbit coupling, a narrow gap in r²SCAN+rVV10 of a compound of Sb, Te, Hg or Tl can be too wide as well as too narrow."], "values": {"filled_shells": {"Cs 5p": {"electrons_per_atom": 6.0, "centre_eV": -8.68, "lower_mark_eV": -8.9, "upper_mark_eV": -8.5}, "K 3p": {"electrons_per_atom": 6.0, "centre_eV": -14.58, "lower_mark_eV": -14.6, "upper_mark_eV": -14.6}, "Te 5s": {"electrons_per_atom": 1.9, "centre_eV": -11.04, "lower_mark_eV": -12.7, "upper_mark_eV": -7.4}, "Te 5p": {"electrons_per_atom": 4.3, "centre_eV": -2.54, "lower_mark_eV": -5.5, "upper_mark_eV": -0.8}}, "shares_within_0.3_eV_of_the_valence_band_top_percent": {"Te 5p": 97, "Te 5s": 1, "the rest": 2}, "shares_within_0.3_eV_of_the_conduction_band_bottom_percent": {"Te 5p": 85, "Te 5s": 10, "the rest": 5}, "shares_of_the_highest_filled_state_percent": {"Te 5p": 99, "the rest": 1}, "shares_of_the_lowest_empty_state_percent": {"Te 5p": 85, "Te 5s": 12, "the rest": 4}}, "structure": {"cell": {"a": 11.777, "b": 9.157, "c": 5.759, "beta": 117.2}, "sites": [["Cs", "2a", 0, 0, 0], ["K", "2a", 0.3658, 0, 0.7135], ["Te", "2a", 0.6833, 0, 0.358], ["Te", "4b", 0.092, 0.2643, 0.6028], ["Te", "4b", 0.2776, 0.2567, 0.1234]], "relaxed_in": "r²SCAN+rVV10", "starting_structure": "a calculated one from the Open Quantum Materials Database"}, "ground_state": {"method": "r²SCAN+rVV10", "program": "our DFT code", "energy_above_hull_meV_per_atom": 12, "magnetic_order": "none"}, "notes_on_the_results": {"notes": ["The highest energy at which Cs 5p holds most of the states is −8.35 eV, and the next band begins 3.50 eV above that. The highest energy at which K 3p holds most of the states is −14.55 eV, and the next band begins 1.40 eV above that."]}, "run_times": {"this_property": ["Our DFT code, r²SCAN+rVV10 single point with density of states (7 atoms, 150 k-points, 704-point k-mesh for the density of states): 97 s on 16 vCPUs (Intel Xeon)."]}}